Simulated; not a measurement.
{"formula": "Ag2Au3Ge", "space_group": "P2_1/m", "property": "Mössbauer parameters", "of": {"nucleus": "197Au"}, "method": {"name": "r²SCAN", "program": "dft", "known_error": "Those of linear gold(I) were 11 to 38% too small, and those of square-planar gold(III) up to 1.9 mm/s off, most of all where the measured one is near zero."}, "notes": ["Spin–orbit coupling is left out, which can move the gradients at and beside Au. In our tests it moved some heavy elements' by next to nothing, and Bi's in Bi₂Se₃ by over half."], "caution": "Some of these results are doubtful; see the notes after them.", "values": {"sites": {"Au1": {"isomer_shift_mm_per_s": null, "quadrupole_splitting_mm_per_s": -0.46, "Vzz_1e21_V_per_m2": -4.17, "asymmetry": 0.52, "Vzz_axis": "at 53° to its shortest bond (to Ge)"}, "Au2": {"isomer_shift_mm_per_s": null, "quadrupole_splitting_mm_per_s": 0.24, "Vzz_1e21_V_per_m2": 2.3, "asymmetry": 0.04, "Vzz_axis": "towards a neighbouring Ag"}, "Au3": {"isomer_shift_mm_per_s": null, "quadrupole_splitting_mm_per_s": 1.13, "Vzz_1e21_V_per_m2": 10.6, "asymmetry": 0.16, "Vzz_axis": "towards a neighbouring Ge"}}}, "structure": {"cell": {"a": 5.777, "b": 4.588, "c": 7.984, "beta": 90.89}, "sites": [["Ag", "2e", 0.1262, 0.25, 0.4406], ["Ag", "2e", 0.8732, 0.25, 0.1065], ["Au", "2e", 0.3616, 0.25, 0.0778], ["Au", "2e", 0.6248, 0.25, 0.4143], ["Au", "2e", 0.8784, 0.25, 0.7585], ["Ge", "2e", 0.4168, 0.25, 0.7513]], "relaxed_in": "r²SCAN", "starting_structure": "a calculated one from the Alexandria database"}, "ground_state": {"method": "r²SCAN", "program": "dft", "energy_above_hull_meV_per_atom": 78, "magnetic_order": "none"}, "notes_on_the_results": {"notes": ["The parameters are for atoms at rest. Velocities are for the γ ray of 77.3 keV. The splitting has the sign of eQVzz, for the ground level's tabulated quadrupole moment Q of +547 mb (Stone, IAEA, INDC(NDS)-0833, 2021). A site's number counts its element's sites in the structure's order.", "At Au1 the isomer shift comes out as +0.58 mm/s.", "At Au1, a coarser mesh of k-points changes the quadrupole splitting by 0.07 mm/s.", "At Au2 the isomer shift comes out as +1.39 mm/s.", "At Au2, a coarser mesh of k-points changes the quadrupole splitting by 0.05 mm/s.", "At Au3 the isomer shift comes out as +1.75 mm/s.", "At Au3, a coarser mesh of k-points changes the quadrupole splitting by 0.06 mm/s.", "By Löwdin's projections in the DFT code, Au1's d orbitals hold 9.73 electrons, and dxy + dx²−y² − (dxz + dyz)/2 − dz² is −0.02, with z along the axis of Vzz; Au2's d orbitals hold 9.70 electrons, and dxy + dx²−y² − (dxz + dyz)/2 − dz² is −0.01, with z along the axis of Vzz; Au3's d orbitals hold 9.75 electrons, and dxy + dx²−y² − (dxz + dyz)/2 − dz² is +0.06, with z along the axis of Vzz. These counts move charge from anions to cations, so they compare only between sites with like neighbours, and to about 0.03 electron. A positive imbalance makes Vzz more positive, but uneven p orbitals, which aren't counted, often outweigh it.", "The isomer shift is against a source in Pt, from the density at the nucleus by a straight line that is fitted to the measured shifts of 12 sites. It misses those by nearly a fifth of their range, so the shift isn't given as a value."]}, "run_times": {"this_property": ["r²SCAN single point with electric field gradients (12 atoms, 864 k-points): 37 s on 16 vCPUs (Intel Xeon).", "r²SCAN single point with electric field gradients on a coarser k-mesh as a check (12 atoms, 420 k-points): 1.9 min on 4 vCPUs (Intel Xeon).", "r²SCAN single point (12 atoms, 420 k-points): 24 s on 16 vCPUs (AMD EPYC).", "Together these used 24 vCPU-minutes."]}}